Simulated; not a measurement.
{"step": "SiClI2* → SiI2* + Cl*", "face": "δ-Ni₂Si(100)", "about": "Part of a network of reactions for the thermal atomic layer deposition of Ni2Si on itself. The slab was cut from the crystal at rev-vdW-DF2's lattice (a = 5.016, b = 3.715, c = 7.040 Å), and is 6.9 Å thick, with its lowest 44% of atoms held and Ni outermost. In rev-vdW-DF2 it had the lowest surface energy, by only 1 to 3%, of 57 endings of 9 low-index faces that aren't polar, each in its smallest cell, at chemical potentials midway between those of the film's equilibria with its two neighbouring solids. In rev-vdW-DF2's tests of this slab with Cl, CO and an adatom, a finer k-mesh than the energies' moved an energy of adsorption by up to 0.007 eV (0.5%), a wider cell (where the site was the same) by 0.009 eV (0.7%), and more held layers by 0.07 eV (5.0%), where the percentages are of those energies' mean size. The film is taken to be this form of the crystal, though it may grow in another, or be amorphous.", "method": "Plane-wave PAW DFT in our DFT code. rev-vdW-DF2 made the structures and vibrations, from starts that learned potentials proposed, and r²SCAN+rVV10, optB88-vdW and RPBE are single points on those structures. optB88-vdW is close kin to rev-vdW-DF2, so their agreement shows little, and RPBE has no dispersion, so it binds large fragments too weakly. A star marks what is adsorbed. Each fragment is alone in its cell on a clean face, where a film that grows is crowded and rough. Energies are electronic, with no zero-point energy unless they say so. The slab is Ni48Si24, with its lowest 32 atoms held, in a cell of 1.05 nm² by 22.5 Å, with a dipole correction. Its k-mesh is 2×2 shifted for structures and 3×3 for energies, which are extrapolated from a Gaussian smearing of 0.2 eV. Each energy had a search for lower electronic states. rev-vdW-DF2's also tested for a magnet, and the other methods have spin only where it found one. Wavenumbers are with the slab held still, so by the reduced mass the stretch of a bond to one of its atoms is too low, by up to about half where that atom is much the lighter. Reactants and products are each at their lowest found, and apart, from runs that aren't among those timed here. Atoms count as bonded within 1.22 times the sum of their covalent radii plus 0.1 Å, and hollows of different stacking aren't told apart.", "search": "The learned potential PET-MAD began 18 scans and 40 guesses with the bonds half made, and refined the lowest, which it also tried at 24 other places. Another learned potential climbed from 32 copies of the lowest tops. A second search began from a low pose of SiClI2* that DFT had relaxed, and DFT also tried pulling that apart. DFT tried 3 of the lowest paths, and a lower one may exist. Moves between sites and conformers are taken to be faster than the step. One calculator jumped between all these structures, which is the likely cause of any warning on its trajectory's energy.", "known_errors": ["Against 15 barriers of small molecules on Ru, Rh, Ir and NiAl, derived from measurements (three are those of functionals that match molecular beams, one of them RPBE), the mean absolute error was 0.41 eV (46% of the mean size) in rev-vdW-DF2, 0.50 (55%) in r²SCAN+rVV10, 0.35 (39%) in optB88-vdW and 0.16 (18%) in RPBE. On average rev-vdW-DF2 put the 7 from the gas 0.56 eV (77%) too low, the 5 splittings on the surface 0.29 eV (31%) too low and the 3 recombinations 0.28 eV (22%) too high. In rev-vdW-DF2, 29 differences between them of over 0.2 eV (0.87 on average) were 58% off, and 86% had the right sign. So rev-vdW-DF2 missed our pass mark (0.2 eV and 25%, with differences under 50% off and 85% right in sign). RPBE met it. Trends between faces are barely tested. No measured case had a halogen, a precursor or a large ligand, or was on Mo or a silicide.", "A random 162 steps were searched again on PET-MAD alone, about three times as hard and from another seed. In rev-vdW-DF2 its top was over 0.1 eV lower (about 14% of a typical barrier) in 24, and that much higher in 11. Only 10 of the lower ones were converged saddles that lead to the products, and those were at most 0.5 eV lower.", "As a test of the program alone, VASP made r²SCAN+rVV10 single points on the same structures for 1099 steps of smaller fragments without spin. Its barriers differed from our DFT code's by a mean 0.004 eV (0.6% of their mean size), and by at most 0.03."], "outcome": "The top is a saddle that was converged on DFT's forces, with a negative curvature along its mode. DFT relaxations from its two sides gave the structures before and after it. Those could stop at 0.05 eV/Å, so either may be a shelf and no true minimum.", "top_above_the_reactants_eV": {"rev-vdW-DF2": 0.62, "r²SCAN+rVV10": 0.63, "optB88-vdW": 0.63, "RPBE": 0.51, "range": "0.12 eV, 20% of their mean size (0.01 eV without RPBE)"}, "reaction_energy_eV": {"rev-vdW-DF2": -0.15, "r²SCAN+rVV10": -0.14, "optB88-vdW": -0.08, "RPBE": 0.04, "range": "0.19 eV, 185% of their mean size (0.07 eV without RPBE)", "signs": "differ, but only by RPBE's"}, "rates": {"about": "By transition-state theory, at kT/h over the highest in free energy of the top and the two sides, with no tunnelling, diffusion or count of equivalent paths. Where two fragments meet, a constant is per site, and is to be multiplied by both coverages. The adsorbate's atoms vibrate harmonically on a rigid slab, with imaginary modes and those under 50 cm⁻¹ raised to that, which understates the entropy of what is loosely bound.", "°C": [200, 300, 400], "forward": {"rev-vdW-DF2_zero_point_change_to_the_top_eV": -0.01, "rev-vdW-DF2_prefactor_over_the_top_at_300_°C_per_s": "4.0e+12", "log10_rate_constant_per_s": {"rev-vdW-DF2": [6.2, 7.3, 8.1], "r²SCAN+rVV10": [6.0, 7.2, 8.0], "optB88-vdW": [6.0, 7.2, 8.0], "RPBE": [7.3, 8.2, 8.9], "range": [1.3, 1.0, 0.9], "range_without_RPBE": [0.2, 0.1, 0.1]}}, "backward": {"rev-vdW-DF2_zero_point_change_to_the_top_eV": 0.01, "rev-vdW-DF2_prefactor_over_the_top_at_300_°C_per_s": "2.5e+12", "log10_rate_constant_per_s": {"rev-vdW-DF2": [4.1, 5.6, 6.6], "r²SCAN+rVV10": [4.1, 5.5, 6.5], "optB88-vdW": [4.7, 6.1, 7.0], "RPBE": [7.3, 8.2, 8.8], "range": [3.2, 2.7, 2.3], "range_without_RPBE": [0.6, 0.6, 0.5]}}}, "in_rev-vdW-DF2": {"apart": {"SiClI2*": "Si to 2 Ni; I to 2 Ni; I to 1 Ni", "Cl*": "Cl to 2 Ni", "SiI2*": "I to 2 Ni (×2); Si to 2 Ni and 1 Si"}, "along_the_path": {"before": {"eV_against_the_top_on_the_structures_mesh": -0.27, "parting_Cl1–Si2_Å": 2.19, "bonded": "Cl to 1 Ni; Si to 2 Ni; I to 2 Ni"}, "top": {"eV_against_the_top_on_the_structures_mesh": 0.0, "parting_Cl1–Si2_Å": 2.88, "bonded": "Cl to 1 Ni; Si to 2 Ni; I to 2 Ni"}, "after": {"eV_against_the_top_on_the_structures_mesh": -0.2, "parting_Cl1–Si2_Å": 3.56, "bonded": "Cl to 1 Ni and 1 Si; Si to 2 Ni; I to 2 Ni"}}, "at_the_top": {"bonds_to_the_slab_Å": {"Cl1–Ni(s)": [2.21], "Si2–Ni(s)": [2.19, 2.27], "I4–Ni(s)": [2.59, 2.68]}, "own_bonds_Å": {"Si2–I3": 2.46, "Si2–I4": 2.71}, "bader_charge_e": -0.16, "bader_charges_e": {"Cl1": -0.51, "Si2": 0.97, "I3": -0.41, "I4": -0.2}, "work_function_eV": {"clean": 4.95, "with_it": 5.03}, "d_band_centre_of_the_bonded_atoms_when_clean_eV": -1.48, "largest_move_of_a_slab_atom_Å": 0.47, "wavenumbers_cm-1": "75i 29 33 51 59 71 97 106 196 245 267 425", "structure_Å": "Cl1 0.00 0.00 2.06; Si2 2.16 1.81 1.47; I3 1.89 3.02 3.59; I4 3.97 -0.14 2.03; Ni(s) 0.59 0.87 0.13; Ni(s) 2.31 2.68 -0.53; Ni(s) 4.98 0.17 -0.43; Ni(s) 3.23 -1.63 0.04"}}, "doubts": ["Some of these results are doubtful; see the notes after them."], "notes_on_the_results": {"doubts": ["SiClI2* is 0.31 eV higher in rev-vdW-DF2 in the lowest pose found with no bond past the usual limit.", "SiI2* is 0.12 eV higher in rev-vdW-DF2 in the lowest pose found with no bond past the usual limit."]}, "run_times": ["a search for a fragment's poses with the learned potential PET-MAD (76 atoms): 435 s on 16 vCPUs (AMD EPYC).", "a search for a step's saddles with the learned potential PET-MAD, 2 runs (76 atoms): 930 to 1,534 s each on 16 vCPUs (AMD EPYC).", "rev-vdW-DF2 search for a saddle and its ends in our DFT code, with the learned potential PET-MAD choosing the steps, 3 runs (76 atoms): 928 to 1,338 s each on 16 vCPUs (AMD EPYC, Intel Xeon).", "rev-vdW-DF2 relaxation of a slab in our DFT code (72 atoms): 23 s on 16 vCPUs (AMD EPYC).", "rev-vdW-DF2 single point on a slab in our DFT code, with a search for lower electronic states, 3 runs (72 to 76 atoms): 21 to 274 s each on 16 vCPUs (AMD EPYC, Intel Xeon).", "r²SCAN+rVV10 single point on a slab in our DFT code, with a search for lower electronic states, 2 runs (72 to 76 atoms): 89 to 169 s each on 16 vCPUs (AMD EPYC).", "optB88-vdW single point on a slab in our DFT code, with a search for lower electronic states, 2 runs (72 to 76 atoms): 32 to 44 s each on 16 vCPUs (AMD EPYC).", "RPBE single point on a slab in our DFT code, with a search for lower electronic states, 2 runs (72 to 76 atoms): 26 to 38 s each on 16 vCPUs (AMD EPYC).", "searches for saddles and their ends with a learned potential, and not DFT (76 atoms): 7 s on one shared H100.", "rev-vdW-DF2 force constants of an adsorbate by finite differences in our DFT code (76 atoms): 365 s on 16 vCPUs (Intel Xeon)."]}